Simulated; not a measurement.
{"formula": "LaAuSn", "space_group": "P6_3/mmc", "property": "Mössbauer parameters", "of": {"nucleus": "197Au"}, "method": {"name": "r²SCAN", "program": "dft", "known_error": "Those of linear gold(I) were 11 to 38% too small, and those of square-planar gold(III) up to 1.9 mm/s off, most of all where the measured one is near zero."}, "notes": ["Spin–orbit coupling is left out, which can move the gradients at and beside Au and Sn. In our tests it moved some heavy elements' by next to nothing, and Bi's in Bi₂Se₃ by over half.", "The line was fitted to shifts from −1.47 to +2.45 mm/s, so one outside that range may be further off."], "values": {"sites": {"Au": {"isomer_shift_mm_per_s": null, "quadrupole_splitting_mm_per_s": 3.88, "Vzz_1e21_V_per_m2": 36.6, "asymmetry": 0, "Vzz_axis": "along c"}}}, "structure": {"cell": {"a": 4.716, "c": 8.384}, "sites": [["La", "2a", 0, 0, 0], ["Au", "2c", "1/3", "2/3", 0.25], ["Sn", "2d", "1/3", "2/3", 0.75]], "relaxed_in": "r²SCAN", "starting_structure": "a calculated one from the Open Quantum Materials Database"}, "ground_state": {"method": "r²SCAN", "program": "dft", "energy_above_hull_meV_per_atom": 18, "magnetic_order": "none"}, "notes_on_the_results": {"notes": ["The parameters are for atoms at rest. Velocities are for the γ ray of 77.3 keV. The splitting has the sign of eQVzz, for the ground level's tabulated quadrupole moment Q of +547 mb (Stone, IAEA, INDC(NDS)-0833, 2021).", "At Au the isomer shift comes out as +3.62 mm/s.", "By Löwdin's projections in the DFT code, Au's d orbitals hold 9.62 electrons, and dxy + dx²−y² − (dxz + dyz)/2 − dz² is −0.07, with z along the axis of Vzz. These counts move charge from anions to cations, so they compare only between sites with like neighbours, and to about 0.03 electron. A positive imbalance makes Vzz more positive, but uneven p orbitals, which aren't counted, often outweigh it.", "The isomer shift is against a source in Pt, from the density at the nucleus by a straight line that is fitted to the measured shifts of 12 sites. It misses those by nearly a fifth of their range, so the shift isn't given as a value.", "The remaining notes are on the crystal's structure and ground state.", "The crystal lies 18 meV per atom above another structure of this formula, one from the Materials Project in space group P6_3mc."]}, "run_times": {"this_property": ["r²SCAN single point with electric field gradients (6 atoms, 2,890 k-points): 84 s on 4 vCPUs (Intel Xeon).", "r²SCAN single point with electric field gradients on a coarser k-mesh as a check (6 atoms, 1,568 k-points): 46 s on 4 vCPUs (Intel Xeon).", "r²SCAN single point (6 atoms, 726 k-points): 35 s on 4 vCPUs (Intel Xeon).", "Together these used 11 vCPU-minutes."]}}